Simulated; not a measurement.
{"formula": "CdIn4P4S", "space_group": "R3m", "property": "effective masses", "method": {"name": "r²SCAN+rVV10 without spin–orbit coupling or phonons, as the bare bands' conductivity masses, averaged over each edge's carriers at 300 K", "program": "The DFT code and BoltzTraP2 26.3.1", "known_error": "In our tests against HSE06 with spin–orbit coupling, r²SCAN's mean masses were 8% off for the electrons of 12 semiconductors and 13% off for the holes of nine, which were mostly too light."}, "notes": ["A carrier's mass is the harmonic mean over directions.", "The distance to the next band is the least at one k-point, among the states within 0.1 eV of the edge.", "Spin–orbit coupling on its heavy atoms can change the masses markedly.", "Spin–orbit coupling splits a degenerate valence top, and can make the holes' density-of-states mass lighter."], "caution": "The crystal's structure or ground state is in some doubt; see the notes after the results.", "structure": {"cell": {"a": 4.156, "c": 51.002}, "sites": [["Cd", "3a", 0, 0, 0], ["In", "3a", 0, 0, 0.1988], ["In", "3a", 0, 0, 0.3988], ["In", "3a", 0, 0, 0.5985], ["In", "3a", 0, 0, 0.7988], ["P", "3a", 0, 0, 0.0491], ["P", "3a", 0, 0, 0.2492], ["P", "3a", 0, 0, 0.4491], ["P", "3a", 0, 0, 0.8491], ["S", "3a", 0, 0, 0.6475]], "relaxed_in": "r²SCAN+rVV10", "starting_structure": "a calculated one, made by putting other elements into a structure from the Materials Project or the Crystallography Open Database and relaxing it with the learned potential PET-OMat"}, "values": {"electron_mass_mₑ": 0.097, "electron_masses_by_direction_mₑ": {"in the ab plane": 0.096, "along c": 0.098}, "electron_density_of_states_mass_mₑ": 0.09, "effective_density_of_conduction_states_at_300_K_per_cm3": 6.8e+17, "conduction_bottom_at": "Γ", "distance_to_the_next_conduction_band_eV": 0.62, "hole_mass_mₑ": 0.7, "hole_masses_by_direction_mₑ": {"in the ab plane": 0.47, "along c": 20}, "hole_density_of_states_mass_mₑ": 1.5, "effective_density_of_valence_states_at_300_K_per_cm3": 4.6e+19, "valence_top_at": "Γ", "distance_to_the_next_valence_band_eV": 0.0}, "ground_state": {"method": "r²SCAN+rVV10", "program": "dft", "energy_above_hull_meV_per_atom": 9, "magnetic_order": "none"}, "notes_on_the_results": {"notes": ["Two bands meet at the valence top.", "The remaining notes are on the crystal's structure and ground state.", "At its size, the gap in r²SCAN+rVV10 is typically 20 to 40% too narrow, by our tests, and can be under half the real one."]}, "run_times": {"this_property": ["r²SCAN+rVV10 single point with band energies (10 atoms, 121 k-points, bands at 28 k-points): 23 s on 4 vCPUs (AMD EPYC).", "r²SCAN+rVV10 single point with band energies, 5 runs (10 atoms, 121 k-points): from 16 s (bands at 85 k-points) to 51 s (bands at 320 k-points) on 16 vCPUs, summing to 2.6 min.", "BoltzTraP2, band interpolation and Boltzmann transport (10 atoms, 6 bands, 350 irreducible k-points): 8 s on 4 vCPUs (AMD EPYC).", "Together these used 44 vCPU-minutes."]}}